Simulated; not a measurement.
{"formula": "BaCa2O3", "space_group": "P-3m1", "property": "Seebeck coefficient against doping and temperature", "of": {"carriers": "holes"}, "method": {"name": "Boltzmann equation at a constant relaxation time, on HSE06's bands with spin–orbit coupling, as our own script fitted them to its levels and r²SCAN's", "program": "The DFT code and BoltzTraP2 26.3.1", "known_error": "In our only tests with gaps over 1 eV in r²SCAN, on three oxides and TiCoSb, whose gaps reach 2.2 eV, it fell short of all 14 measured coefficients, typically by a third. Our checks add no k-points between the lines that a note describes, so a value can occasionally be off by several times what they show, above all where many bands cross near an edge, as in a supercell."}, "notes": ["Each mass is that of one parabolic band with as many holes and the same conductivity or Seebeck coefficient.", "The values without an axis are for grains of all orientations side by side.", "While one sign of carrier conducts, the coefficient depends on how the relaxation time changes with energy, and not on its length. The second set of values has scattering in proportion to the density of states, which in doped crystals missed measurements by more, nearly always falling short, and sometimes had the wrong sign.", "Doping only moves the Fermi level in the static crystal's bands, which is crude at 10²¹ per cm³. Phonon drag and polarons are left out, and whether the crystal can be so doped or so heated isn't calculated.", "The remaining notes are on the crystal's structure and ground state.", "The gap in r²SCAN is typically 20 to 30% too narrow, by our tests."], "caution": "Some of these results are doubtful; see the notes after them.", "structure": {"cell": {"a": 3.546, "c": 8.839}, "sites": [["Ba", "1a", 0, 0, 0], ["Ca", "2d", "1/3", "2/3", 0.3474], ["O", "1b", 0, 0, 0.5], ["O", "2d", "1/3", "2/3", 0.8047]], "relaxed_in": "r²SCAN", "starting_structure": "a calculated one from the Open Quantum Materials Database"}, "values": {"net_doping_per_cm3": [1e+18, 1e+19, 1e+20, 1e+21], "seebeck_coefficient_microvolt_per_K": {"300 K": [592, 398, 228, 115], "600 K": [765, 567, 374, 206], "900 K": [845, 646, 449, 261]}, "seebeck_coefficient_with_scattering_by_density_of_states_microvolt_per_K": {"300 K": [467, 273, 113, 15], "600 K": [619, 421, 231, 75], "900 K": [713, 515, 319, 138]}, "seebeck_coefficient_by_axis_microvolt_per_K": {"a": {"300 K": [607, 412, 236, 108], "600 K": [762, 564, 370, 198], "900 K": [839, 641, 443, 254]}, "c": {"300 K": [568, 374, 211, null], "600 K": [null, null, null, null], "900 K": [null, null, null, null]}}, "conductivity_over_relaxation_time_1e18_per_ohm_m_s": {"300 K": [0.019, 0.19, 1.8, 15], "600 K": [0.013, 0.13, 1.3, 11], "900 K": [0.0091, 0.091, 0.9, 8.4]}, "conductivity_over_relaxation_time_by_axis_1e18_per_ohm_m_s": {"a": {"300 K": [0.018, 0.17, 1.7, 15], "600 K": [0.013, 0.13, 1.3, 11], "900 K": [0.0087, 0.087, 0.86, 7.9]}, "c": {"300 K": [0.021, 0.21, 1.8, null], "600 K": [null, null, null, null], "900 K": [null, null, null, null]}}, "fermi_level_below_the_valence_band_top_eV": {"300 K": [-0.1, -0.04, 0.03, 0.13], "600 K": [-0.29, -0.17, -0.05, 0.08], "900 K": [-0.53, -0.36, -0.18, 0.01]}, "conductivity_mass_in_electron_masses": {"300 K": [1.5, 1.5, 1.6, 1.9], "600 K": [2.1, 2.1, 2.2, 2.5], "900 K": [3.1, 3.1, 3.1, 3.4]}, "seebeck_mass_in_electron_masses": {"300 K": [2.2, 2.2, 2.6, 4.3], "600 K": [4.1, 4.1, 4.2, 5.1], "900 K": [5.1, 5.1, 5.1, 5.3]}, "highest_power_factor_over_relaxation_time_1e10_W_per_m_K2_s": {"300 K": 20, "600 K": 49, "900 K": 57}, "doping_at_that_power_factor_per_cm3": {"300 K": 1e+21, "600 K": 1e+21, "900 K": 1e+21}, "seebeck_coefficient_at_that_power_factor_microvolt_per_K": {"300 K": 115, "600 K": 206, "900 K": 261}, "gap_of_these_bands_eV": 3.85}, "ground_state": {"method": "r²SCAN", "program": "dft", "energy_above_hull_meV_per_atom": 88, "magnetic_order": "none"}, "notes_on_the_results": {"notes": ["The bands are r²SCAN's, corrected by a fit to HSE06's own levels at 61 k-points. Near the edges the fit misses a point that is left out of it by about 3 meV, on average.", "The bands have a gap of 3.85 eV, against a gap of 2.89 eV in r²SCAN with spin–orbit coupling.", "Within 0.3 eV of their top, the valence bands have maxima at Γ (one valley), at Γ (one valley, 0.10 eV lower), at Γ (one valley, 0.16 eV lower) and at a point near k = (0.17, 0, 0.4) (6 valleys, 0.28 eV lower). Here k is in the reciprocal axes of the conventional cell. Valleys with a barrier of under 15 meV between them count as one. Where two bands cross, the interpolation can make the crossing look like a valley.", "The sums count the calculated bands' states within 1.2 eV of the band edges, with BoltzTraP2's limit on the Fermi function's argument (fd._FD_XMAX) set to 60. For the second set, our script finds the mean squared velocity at each energy in bins of 0.005 meV, on up to eight randomly shifted k-meshes.", "BoltzTraP2 interpolated the bands from 403 k-points that symmetry leaves distinct, and misses further points near the edges by about 5 meV. The crystal's lattice planes lie up to 8.8 Å apart, so each k-point near a band edge was put on a line of 20 across the zone, at right angles to those planes. As a check, the sums were repeated with lines of half as many, and with a Fourier series that is smoother from one line to the next, each time with other random shifts. That changes the given tables of Seebeck coefficients and conductivities by 5% or less, with a coefficient's size taken as at least 86 μV/K and at most 500. Any that it changes by over 5%, or doesn't give, is null, as is an axis's coefficient wherever its conductivity is. So is any mass or power factor that rests on one, or itself changes by over 10%, or whose best doping isn't settled.", "The highest power factor is sought among the dopings of 10¹⁷ to 10²¹ per cm³ that give the coefficient the carriers' own sign, and leave the Fermi level within 0.5 eV of the gap. At 300, 600 and 900 K it is still rising at one of those limits."]}, "run_times": {"this_property": ["r²SCAN+SOC single point with band energies, 2 runs (6 atoms, 144 k-points): 8 s (bands at 60 k-points) and 16 s (bands at 115 k-points) on 16 vCPUs (Intel Xeon).", "r²SCAN+SOC single point with band energies, 2 runs (6 atoms, 144 k-points, bands at 13 k-points): 20 to 22 s each on 4 vCPUs (Intel Xeon).", "Gaussian-process model of a hybrid's correction to the bands, 3 runs: 1 s each on 4 vCPUs (AMD EPYC), summing to 3 s.", "HSE06+SOC single point with band energies, 2 runs (6 atoms, 81 k-points, light settings): 46 s (bands at 20 k-points) and 62 s (bands at 28 k-points) on 16 vCPUs (Intel Xeon).", "r²SCAN+SOC single point with band energies, 2 runs (6 atoms, 144 k-points): 10 s (bands at 131 k-points) and 10 s (bands at 130 k-points) on 16 vCPUs (Intel Xeon).", "BoltzTraP2, band interpolation and Boltzmann transport, 3 runs (6 atoms, 8 bands): from 18 s to 33 s (both of those: 403 irreducible k-points) on 4 vCPUs (AMD EPYC), summing to 70 s.", "BoltzTraP2, band interpolation and search for valleys (6 atoms, 8 bands, 148 irreducible k-points): 5 s on 4 vCPUs (AMD EPYC).", "Together these used 49 vCPU-minutes."]}}